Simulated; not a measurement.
{"formula": "NaNiP3O9", "space_group": "R3", "property": "Bader charges", "method": {"name": "r²SCAN+U (U = 2.4 eV on Ni), with Bader's analysis of the density", "program": "our DFT code", "known_error": "In our tests on over 100 crystals, our DFT code's and VASP's mean charges of an element differed by 0.01 e in the median, and by about 0.3 e at most, in perchlorates, where our DFT code's match a calculation with all the electrons."}, "notes": ["Sites are numbered by element in the order of the structure's list, and are given only where an element's atoms differ by 0.05 e or more.", "A Bader charge is not an oxidation state: in a salt it's usually smaller, and in an alloy it also counts how the atoms share the space.", "Our own script averages the atoms' charges, and gives any maximum of the density on a bond between two like atoms of a non-metal or metalloid to those atoms.", "The remaining notes are on the crystal's structure and ground state.", "In our tests on oxides of divalent Mn or Ni, the gap in r²SCAN with a U was mostly too narrow, by up to 1.8 eV.", "r²SCAN+U can choose the wrong magnetic order, or give one to a crystal that really has none."], "caution": "The crystal's structure or ground state is in some doubt; see the notes after the results.", "structure": {"cell": {"a": 9.985, "c": 6.7}, "sites": [["Na", "3a", 0, 0, 0], ["Ni", "3a", 0, 0, 0.4717], ["P", "9b", 0.1109, 0.7655, 0.3444], ["O", "9b", 0.0608, 0.7158, 0.5699], ["O", "9b", 0.0769, 0.889, 0.2825], ["O", "9b", 0.1864, 0.0636, 0.6569]], "relaxed_in": "r²SCAN+U (U = 2.4 eV on Ni)", "starting_structure": "a calculated one from the Open Quantum Materials Database"}, "values": {"mean_charges_e": {"Na": 0.93, "Ni": 1.44, "P": 3.87, "O": -1.55}, "charges_of_unlike_sites_e": {"O1": -1.61, "O2": -1.53, "O3": -1.52}, "mean_basin_volumes_Å3": {"Na": 10.3, "Ni": 8.7, "P": 2.9, "O": 16.5}}, "ground_state": {"method": "r²SCAN+U", "program": "our DFT code", "energy_above_hull_meV_per_atom": 20, "magnetic_order": "ferromagnetic", "kind_of_order_is_decided_in_this_method": false}, "notes_on_the_results": {"notes": ["The basins leave out 9% of the cell, where the density is under 0.001 electrons per bohr³.", "The remaining notes are on the crystal's structure and ground state.", "The crystal lies 20 meV per atom above another structure of this formula, one from the Materials Project in space group Pcca.", "The magnetic order is undecided, since the lowest states are too close to rank with confidence."]}, "run_times": {"this_property": ["Our DFT code, r²SCAN+U single point with Bader charges (14 atoms, 256 k-points, spin-polarised): 45 s on 16 vCPUs (Intel Xeon)."]}}